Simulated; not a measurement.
{"material": "amorphous Nb₂Si₂O₉ on InGaSb₂", "family": "amorphous insulators on silicon, germanium and other cubic channels", "design": {"channel": "InGaSb2", "host": "Si", "guest": "Nb", "share": 0.5, "nitrogen": 0}, "what": "band alignment of amorphous Nb₂Si₂O₉ and InGaSb₂(001), as the mean of 10 stacks", "method": "A stack is periodic, with two abrupt interfaces on InGaSb₂(001), and has no native oxide, interlayer or hydrogen. No fixed charge is added. Both of the channel's faces end in Ga and In. The insulator has just enough extra anions to take the electrons of the faces' cut bonds. The channel is an unstrained, ordered cell of eight atoms, and not a random alloy. The insulator was melted and quenched between the faces by the learned potential PET-MAD, with every mass set to 25 u, under restraints that keep the channel whole, its back bonds free of anions, the anions apart and the film unpolarised. Then r²SCAN relaxed it for up to about eight steps at one k-point, with the channel's inner planes held, and lined up the two sides by the potentials at their atoms. The insulator's edges are medians over 6 cells of the glass alone, which PET-MAD quenched and r²SCAN relaxed. They are from PBE0 with 1/ε∞ of exact exchange, in one snapshot of PET-MAD's zero-point and 300 K vibrations. The channel's edges are HSE06's at r²SCAN's lattice, with the valence edge raised as spin–orbit coupling raises r²SCAN's. The code is our DFT code, but for the channel's lattice and spin–orbit shift and the glass's ε∞, which are VASP's. VASP is version 6.6.1, in our patched build r9 for the channel, and our patched build r10 for the permittivity. Stacks and cells of the glass are tested by their structures, with limits of our own, and those that fail are left out of the means. A stack fails if no chain of bonds leads through its insulator, if it holds a molecule of N₂, or if it partly crystallised. A cell of the glass fails for either of the last two reasons, and also counts as partly crystallised if neighbouring cations' bond-order vectors q₆ overlap by over 0.5 on average. One with a bond between two anions is also run in r²SCAN on 2×2×2 k-points, and fails unless it has a gap of at least 0.5 eV there. Any that fail several tests are counted under only one. The method's own check against measurements was made without these tests. In 4 of the 6 cells of the glass that count, the conduction edge passes over a different number of empty levels in the snapshot than at rest, so its shift with the vibrations is partly a change of level. PET-MAD gives forces in two ways, as the gradient of its energy and by a quicker direct prediction, which needn't agree with it. The glass alone was quenched with the gradient. The stacks, and the glasses in the method's own check against measurements, were quenched with the direct forces. On average, the middles of the stacks' films are 91% as dense as the glass. The optical permittivity is from r²SCAN in VASP.", "check_against_measurements": {"summary": "This method failed its check, against internal photoemission from one group on 12 channels and photoemission from seven groups on silicon. Between channels, a change in the insulator's conduction edge over the channel's valence edge was 0.68 eV off (root mean square), where 0.5 was allowed and predicting no change gives 0.70. A change of insulator was 0.69 eV off for electrons, against 0.64, and 0.87 for holes, against 0.92. Without silica, both were about twice as far off as predicting no change. Against internal photoemission, the conduction edges of insulators other than silica lay 0.5 eV too low on silicon, on average, and 0.5 eV too high on germanium. Barriers for holes were 0.7 eV too high on average, and Al₂O₃'s and HfO₂'s on silicon 0.9 to 2.3 eV too high. Nine of the alloy channels weren't compared, SiGe among them. The channel's gap, which the barrier for electrons subtracts, is unchecked, as are the density, the permittivity and the bonds.", "properties": {}}, "caveats": ["The potential feels no long-range field, and it sets where the ions near the interface end up, and so the interface's dipole. Melting eight pairs again in r²SCAN moved their mean barriers by up to 0.7 eV, and the standard errors leave that out.", "A stack has a gap if r²SCAN gives it over 0.3 eV at its one k-point. The others are averaged in, and the mean is unsound if they are the majority.", "By our own rule, a cell is partly crystallised if its cations' strongest Bragg peak is over half a perfect crystal's. Glassy ones have 0.15 to 0.4 of it, and some lie between.", "The hybrid's gaps of these glasses can miss those of real films by about 2 eV either way. Silica's is 9.9 eV against a measured 8.9 (Afanas'ev and Stesmans, 2000)."], "caution": "Some of these results are doubtful; see the notes after them.", "percent_of_stacks_with_a_gap": 90.0, "channel_gap_ev": 0.12, "values": {"electron_barrier_ev": 1.816, "hole_barrier_ev": 4.255, "insulator_gap_ev": 6.192, "density_g_cm3": 3.014, "optical_permittivity": 2.962}, "standard_errors_of_sampling": {"electron_barrier_ev": 0.138, "hole_barrier_ev": 0.121, "insulator_gap_ev": 0.124, "density_g_cm3": 0.032, "optical_permittivity": 0.029}, "standard_deviation_between_stacks_ev": 0.347, "with_the_glass_edges_from": {"r2scan": {"electron_barrier_ev": 0.986, "hole_barrier_ev": 2.745}, "hse06": {"electron_barrier_ev": 1.292, "hole_barrier_ev": 3.508}, "dielectric_dependent_pbe0_at_rest": {"electron_barrier_ev": 1.897, "hole_barrier_ev": 4.499}}, "tests_of_the_structures": {"stacks": {"calculated": 10, "passed": 10}, "cells_of_the_glass": {"calculated": 6, "passed": 6}}, "definitions": "The barrier for holes is the channel's valence edge less the insulator's, and that for electrons is the insulator's conduction edge less the channel's. By our own rule, the glass's valence edge passes over one filled level for every 20 anions, which in oxides usually puts it 0.2 to 0.7 eV under the highest, and with nitrogen can put it further. Its conduction edge passes over up to as many empty levels that are spread over fewer than ten atoms.", "notes_on_the_results": {"caveats": ["The channel has next to no gap in this calculation, and any that the real one has would lower the barrier for electrons."]}, "run_times": ["r²SCAN and HSE06 on the channel's crystal in our DFT code (8 atoms): 296 s on 16 vCPUs (Intel Xeon).", "melt and quench of the insulator on the channel with PET-MAD, 10 runs (269 atoms): 855 to 1,498 s each on 16 vCPUs (AMD EPYC, Intel Xeon).", "r²SCAN relaxation of the stack in our DFT code, 10 runs (269 atoms): 431 to 799 s each on 16 vCPUs (AMD EPYC, Intel Xeon).", "melt, quench and vibrations of the glass with PET-MAD, on its energy's gradient, 6 runs (104 atoms): 1,958 to 2,135 s each on 4 vCPUs (Intel Xeon).", "r²SCAN relaxation of the glass in our DFT code, 6 runs (104 atoms): 126 to 1,464 s each on 16 vCPUs (AMD EPYC, Intel Xeon).", "levels of the glass in our DFT code, once with HSE06 and twice with dielectric-dependent PBE0, 6 runs (104 atoms): 241 to 674 s each on 16 vCPUs (AMD EPYC, Intel Xeon)."]}